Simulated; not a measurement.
{"formula": "K2Al2Si3O10", "space_group": "Fdd2", "property": "Raman spectrum", "method": {"name": "harmonic modes at Γ, from force constants, Born charges and Raman tensors by perturbation theory in r²SCAN, with Placzek's formula for a powder's areas at 532 nm and 300 K, off resonance", "program": "The DFT code, with our own scripts for the modes, their symmetries and their areas", "known_error": "In our tests on 40 insulators, half of 110 measured Raman lines were met within 1.4%, and nine in ten within 7%; the line of largest area was the one that is measured strongest in 8 of 10 crystals (whose spectra we took from memory), and no efficiency was set against a measured one."}, "notes": ["Strongest means of largest area. Widths aren't calculated, and a narrow line may stand taller.", "Only a few kinds of bond are examined in naming a mode's motion, so it may also stretch others.", "The remaining notes are on the crystal's structure and ground state.", "The gap in r²SCAN is typically 20 to 30% too narrow, by our tests."], "caution": "Some of these results are doubtful; see the notes after them.", "values": {"lines_allowed_by_symmetry": 99, "strongest_line_cm-1": 455, "strongest_line_percent_of_area": 18, "strongest_line_efficiency_1e-9_per_cm_per_sr": 13, "total_efficiency_1e-9_per_cm_per_sr": 71, "lines": [{"frequency_cm-1": 37, "symmetry": "A2", "area_percent_of_strongest": null, "kinetic_energy_and_motion": "K 69%, O 28%"}, {"frequency_cm-1": 41, "symmetry": "B1", "area_percent_of_strongest": null, "kinetic_energy_and_motion": "K 73%, O 19%"}, {"frequency_cm-1": 44, "symmetry": "A1", "area_percent_of_strongest": null, "kinetic_energy_and_motion": "K 93%"}, {"frequency_cm-1": 52, "symmetry": "B2", "area_percent_of_strongest": 2, "kinetic_energy_and_motion": "K 91%"}, {"frequency_cm-1": 74, "symmetry": "A2", "area_percent_of_strongest": 3, "kinetic_energy_and_motion": "O 58%, K 35%"}, {"frequency_cm-1": 79, "symmetry": "B1", "area_percent_of_strongest": 2, "kinetic_energy_and_motion": "K 78%, O 18%"}, {"frequency_cm-1": 82, "symmetry": "B2", "area_percent_of_strongest": 4, "kinetic_energy_and_motion": "K 65%, O 28%"}, {"frequency_cm-1": 84, "symmetry": "A1", "area_percent_of_strongest": 19, "kinetic_energy_and_motion": "O 77%"}, {"frequency_cm-1": 91, "symmetry": "B1", "area_percent_of_strongest": 10, "kinetic_energy_and_motion": "K 63%, O 30%"}, {"frequency_cm-1": 92, "symmetry": "B2", "area_percent_of_strongest": 2, "kinetic_energy_and_motion": "K 53%, O 37%"}, {"frequency_cm-1": 94, "symmetry": "A1", "area_percent_of_strongest": 4, "kinetic_energy_and_motion": "K 85%"}, {"frequency_cm-1": 96, "symmetry": "A2", "area_percent_of_strongest": 7, "kinetic_energy_and_motion": "K 59%, O 25%"}, {"frequency_cm-1": 106, "symmetry": "A2", "area_percent_of_strongest": 14, "kinetic_energy_and_motion": "K 51%, O 29%"}, {"frequency_cm-1": 118, "symmetry": "A1", "area_percent_of_strongest": 4, "kinetic_energy_and_motion": "K 85%"}, {"frequency_cm-1": 124, "symmetry": "A2", "area_percent_of_strongest": 3, "kinetic_energy_and_motion": "K 79%"}, {"frequency_cm-1": 125, "symmetry": "B2", "area_percent_of_strongest": 1, "kinetic_energy_and_motion": "O 70%, Si 19%"}, {"frequency_cm-1": 132, "symmetry": "A1", "area_percent_of_strongest": 2, "kinetic_energy_and_motion": "O 77%"}, {"frequency_cm-1": 133, "symmetry": "B1", "area_percent_of_strongest": 6, "kinetic_energy_and_motion": "O 55%, K 33%"}, {"frequency_cm-1": 135, "symmetry": "B2", "area_percent_of_strongest": 3, "kinetic_energy_and_motion": "O 59%, K 26%"}, {"frequency_cm-1": 146, "symmetry": "B2", "area_percent_of_strongest": 4, "kinetic_energy_and_motion": "O 49%, K 38%"}, {"frequency_cm-1": 148, "symmetry": "B1", "area_percent_of_strongest": 1, "kinetic_energy_and_motion": "O 61%, K 26%"}, {"frequency_cm-1": 149, "symmetry": "A2", "area_percent_of_strongest": 13, "kinetic_energy_and_motion": "O 78%"}, {"frequency_cm-1": 161, "symmetry": "B1", "area_percent_of_strongest": 1, "kinetic_energy_and_motion": "O 72%"}, {"frequency_cm-1": 182, "symmetry": "A2", "area_percent_of_strongest": 5, "kinetic_energy_and_motion": "O 57%, Al 28%"}, {"frequency_cm-1": 187, "symmetry": "A1", "area_percent_of_strongest": 51, "kinetic_energy_and_motion": "O 70%"}, {"frequency_cm-1": 201, "symmetry": "B1", "area_percent_of_strongest": 3, "kinetic_energy_and_motion": "O 63%, Si 32%"}, {"frequency_cm-1": 202, "symmetry": "B2", "area_percent_of_strongest": "<1", "kinetic_energy_and_motion": "O 62%, Al 20%, Si 17%"}, {"frequency_cm-1": 209, "symmetry": "A1", "area_percent_of_strongest": 22, "kinetic_energy_and_motion": "O 65%, Al 19%, Si 15%"}, {"frequency_cm-1": 240, "symmetry": "B2", "area_percent_of_strongest": "<1", "kinetic_energy_and_motion": "O 73%, Al 21%"}, {"frequency_cm-1": 253, "symmetry": "A2", "area_percent_of_strongest": "<1", "kinetic_energy_and_motion": "O 88%"}, {"frequency_cm-1": 256, "symmetry": "B1", "area_percent_of_strongest": "<1", "kinetic_energy_and_motion": "O 75%, Si 15%"}, {"frequency_cm-1": 267, "symmetry": "B1", "area_percent_of_strongest": "<1", "kinetic_energy_and_motion": "O 68%, Si 17%"}, {"frequency_cm-1": 273, "symmetry": "A1", "area_percent_of_strongest": 3, "kinetic_energy_and_motion": "O 72%"}, {"frequency_cm-1": 276, "symmetry": "B2", "area_percent_of_strongest": 3, "kinetic_energy_and_motion": "O 68%, Si 24%"}, {"frequency_cm-1": 295, "symmetry": "A2", "area_percent_of_strongest": "<1", "kinetic_energy_and_motion": "O 68%, Si 20%"}, {"frequency_cm-1": 298, "symmetry": "B1", "area_percent_of_strongest": 2, "kinetic_energy_and_motion": "O 74%"}, {"frequency_cm-1": 298, "symmetry": "B2", "area_percent_of_strongest": 6, "kinetic_energy_and_motion": "O 81%"}, {"frequency_cm-1": 299, "symmetry": "A1", "area_percent_of_strongest": 23, "kinetic_energy_and_motion": "O 86%"}, {"frequency_cm-1": 320, "symmetry": "A2", "area_percent_of_strongest": "<1", "kinetic_energy_and_motion": "O 60%, Al 25%"}, {"frequency_cm-1": 326, "symmetry": "B2", "area_percent_of_strongest": 2, "kinetic_energy_and_motion": "O 67%, Al 24%"}, {"frequency_cm-1": 332, "symmetry": "B1", "area_percent_of_strongest": 2, "kinetic_energy_and_motion": "O 70%, Al 19%"}, {"frequency_cm-1": 337, "symmetry": "A2", "area_percent_of_strongest": "<1", "kinetic_energy_and_motion": "O 82%"}, {"frequency_cm-1": 340, "symmetry": "B2", "area_percent_of_strongest": "<1", "kinetic_energy_and_motion": "O 83%"}, {"frequency_cm-1": 354, "symmetry": "A1", "area_percent_of_strongest": 3, "kinetic_energy_and_motion": "O 81%, Al 15%"}, {"frequency_cm-1": 370, "symmetry": "A1", "area_percent_of_strongest": 18, "kinetic_energy_and_motion": "O 71%, Si 21%"}, {"frequency_cm-1": 373, "symmetry": "B1", "area_percent_of_strongest": 6, "kinetic_energy_and_motion": "O 48%, Al 39%"}, {"frequency_cm-1": 375, "symmetry": "A2", "area_percent_of_strongest": "<1", "kinetic_energy_and_motion": "O 80%"}, {"frequency_cm-1": 396, "symmetry": "B1", "area_percent_of_strongest": "<1", "kinetic_energy_and_motion": "O 89%"}, {"frequency_cm-1": 409, "symmetry": "A2", "area_percent_of_strongest": "<1", "kinetic_energy_and_motion": "O 60%, Si 23%, Al 17%"}, {"frequency_cm-1": 410, "symmetry": "B2", "area_percent_of_strongest": "<1", "kinetic_energy_and_motion": "O 55%, Si 33%"}, {"frequency_cm-1": 412, "symmetry": "A1", "area_percent_of_strongest": 1, "kinetic_energy_and_motion": "O 70%, Si 22%"}, {"frequency_cm-1": 422, "symmetry": "B2", "area_percent_of_strongest": "<1", "kinetic_energy_and_motion": "O 83%"}, {"frequency_cm-1": 425, "symmetry": "A2", "area_percent_of_strongest": "<1", "kinetic_energy_and_motion": "O 57%, Al 22%, Si 21%"}, {"frequency_cm-1": 435, "symmetry": "B1", "area_percent_of_strongest": "<1", "kinetic_energy_and_motion": "O 59%, Si 22%, Al 19%"}, {"frequency_cm-1": 447, "symmetry": "B1", "area_percent_of_strongest": "<1", "kinetic_energy_and_motion": "O 79%, Si 19%"}, {"frequency_cm-1": 455, "symmetry": "A1", "area_percent_of_strongest": 100, "kinetic_energy_and_motion": "O 58%, Al 28%"}, {"frequency_cm-1": 461, "symmetry": "B2", "area_percent_of_strongest": "<1", "kinetic_energy_and_motion": "O 64%, Si 34%"}, {"frequency_cm-1": 490, "symmetry": "A2", "area_percent_of_strongest": 4, "kinetic_energy_and_motion": "O 86%"}, {"frequency_cm-1": 493, "symmetry": "A1", "area_percent_of_strongest": 27, "kinetic_energy_and_motion": "O 87%"}, {"frequency_cm-1": 536, "symmetry": "A1", "area_percent_of_strongest": 92, "kinetic_energy_and_motion": "O 95%"}, {"frequency_cm-1": 537, "symmetry": "A2", "area_percent_of_strongest": "<1", "kinetic_energy_and_motion": "O 94%"}, {"frequency_cm-1": 570, "symmetry": "B1", "area_percent_of_strongest": "<1", "kinetic_energy_and_motion": "O 66%, Si 21%"}, {"frequency_cm-1": 606, "symmetry": "A1", "area_percent_of_strongest": 3, "kinetic_energy_and_motion": "Al 45%, O 40%, Si 15%"}, {"frequency_cm-1": 606, "symmetry": "A2", "area_percent_of_strongest": "<1", "kinetic_energy_and_motion": "O 53%, Al 26%, Si 21%"}, {"frequency_cm-1": 610, "symmetry": "B2", "area_percent_of_strongest": "<1", "kinetic_energy_and_motion": "O 63%, Al 24%"}, {"frequency_cm-1": 615, "symmetry": "B1", "area_percent_of_strongest": "<1", "kinetic_energy_and_motion": "O 45%, Al 32%, Si 22%"}, {"frequency_cm-1": 644, "symmetry": "B2", "area_percent_of_strongest": "<1", "kinetic_energy_and_motion": "O 55%, Si 30%, Al 15%"}, {"frequency_cm-1": 647, "symmetry": "A2", "area_percent_of_strongest": "<1", "kinetic_energy_and_motion": "O 46%, Al 34%, Si 20%"}, {"frequency_cm-1": 666, "symmetry": "A1", "area_percent_of_strongest": 2, "kinetic_energy_and_motion": "Si 48%, O 36%, Al 16%"}, {"frequency_cm-1": 677, "symmetry": "B2", "area_percent_of_strongest": "<1", "kinetic_energy_and_motion": "Al 49%, O 35%, Si 15%"}, {"frequency_cm-1": 684, "symmetry": "A1", "area_percent_of_strongest": "<1", "kinetic_energy_and_motion": "O 37%, Al 37%, Si 26%"}, {"frequency_cm-1": 715, "symmetry": "B1", "area_percent_of_strongest": "<1", "kinetic_energy_and_motion": "O 35%, Al 34%, Si 31%"}, {"frequency_cm-1": 723, "symmetry": "B1", "area_percent_of_strongest": "<1", "kinetic_energy_and_motion": "O 41%, Al 35%, Si 24%"}, {"frequency_cm-1": 733, "symmetry": "A2", "area_percent_of_strongest": "<1", "kinetic_energy_and_motion": "Si 42%, Al 36%, O 22%"}, {"frequency_cm-1": 740, "symmetry": "B2", "area_percent_of_strongest": 3, "kinetic_energy_and_motion": "O 38%, Al 35%, Si 27%"}, {"frequency_cm-1": 742, "symmetry": "A1", "area_percent_of_strongest": 10, "kinetic_energy_and_motion": "O 41%, Al 37%, Si 22%"}, {"frequency_cm-1": 756, "symmetry": "B2", "area_percent_of_strongest": "<1", "kinetic_energy_and_motion": "Si 61%, O 27%"}, {"frequency_cm-1": 760, "symmetry": "A2", "area_percent_of_strongest": "<1", "kinetic_energy_and_motion": "O 47%, Al 32%, Si 21%"}, {"frequency_cm-1": 772, "symmetry": "B1", "area_percent_of_strongest": 1, "kinetic_energy_and_motion": "Si 53%, O 35%"}, {"frequency_cm-1": 927, "symmetry": "B1", "area_percent_of_strongest": 2, "kinetic_energy_and_motion": "O 72%, Si 26%; stretches Si–O"}, {"frequency_cm-1": 931, "symmetry": "A1", "area_percent_of_strongest": 10, "kinetic_energy_and_motion": "O 73%, Si 24%; stretches Si–O"}, {"frequency_cm-1": 941, "symmetry": "B2", "area_percent_of_strongest": 1, "kinetic_energy_and_motion": "O 71%, Si 25%; stretches Si–O"}, {"frequency_cm-1": 953, "symmetry": "A2", "area_percent_of_strongest": 1, "kinetic_energy_and_motion": "O 78%; stretches Si–O"}, {"frequency_cm-1": 974, "symmetry": "A1", "area_percent_of_strongest": 7, "kinetic_energy_and_motion": "O 67%, Si 31%; stretches Si–O"}, {"frequency_cm-1": 978, "symmetry": "B2", "area_percent_of_strongest": 3, "kinetic_energy_and_motion": "O 68%, Si 29%; stretches Si–O"}, {"frequency_cm-1": 991, "symmetry": "B1", "area_percent_of_strongest": 1, "kinetic_energy_and_motion": "O 70%, Si 29%; stretches Si–O"}, {"frequency_cm-1": 998, "symmetry": "A2", "area_percent_of_strongest": "<1", "kinetic_energy_and_motion": "O 64%, Si 34%; stretches Si–O"}, {"frequency_cm-1": 1002, "symmetry": "A1", "area_percent_of_strongest": 1, "kinetic_energy_and_motion": "O 71%, Si 27%; stretches Si–O"}, {"frequency_cm-1": 1015, "symmetry": "A2", "area_percent_of_strongest": "<1", "kinetic_energy_and_motion": "O 67%, Si 32%; stretches Si–O"}, {"frequency_cm-1": 1022, "symmetry": "B1", "area_percent_of_strongest": "<1", "kinetic_energy_and_motion": "O 68%, Si 30%; stretches Si–O"}, {"frequency_cm-1": 1024, "symmetry": "B2", "area_percent_of_strongest": 2, "kinetic_energy_and_motion": "O 69%, Si 30%; stretches Si–O"}, {"frequency_cm-1": 1040, "symmetry": "B2", "area_percent_of_strongest": "<1", "kinetic_energy_and_motion": "O 76%, Si 22%; stretches Si–O"}, {"frequency_cm-1": 1045, "symmetry": "A1", "area_percent_of_strongest": 12, "kinetic_energy_and_motion": "O 76%, Si 23%; stretches Si–O"}, {"frequency_cm-1": 1046, "symmetry": "B1", "area_percent_of_strongest": 1, "kinetic_energy_and_motion": "O 82%, Si 15%; stretches Si–O"}, {"frequency_cm-1": 1063, "symmetry": "A2", "area_percent_of_strongest": "<1", "kinetic_energy_and_motion": "O 85%; stretches Si–O"}, {"frequency_cm-1": 1065, "symmetry": "A1", "area_percent_of_strongest": 6, "kinetic_energy_and_motion": "O 86%; stretches Si–O"}, {"frequency_cm-1": 1085, "symmetry": "A2", "area_percent_of_strongest": "<1", "kinetic_energy_and_motion": "O 73%, Si 25%; stretches Si–O"}, {"frequency_cm-1": 1097, "symmetry": "B2", "area_percent_of_strongest": "<1", "kinetic_energy_and_motion": "O 72%, Si 25%; stretches Si–O"}, {"frequency_cm-1": 1111, "symmetry": "B1", "area_percent_of_strongest": "<1", "kinetic_energy_and_motion": "O 64%, Si 36%; stretches Si–O"}], "optical_modes_by_where_symmetry_allows_them": {"Raman": "25A2", "Raman and infrared": "24A1 + 25B1 + 25B2"}, "mean_electronic_permittivity": 2.29}, "structure": {"cell": {"a": 16.891, "b": 18.171, "c": 6.496}, "sites": [["K", "16b", 0.0504, 0.1836, 0], ["Al", "16b", 0.035, 0.0977, 0.4847], ["Si", "8a", 0, 0, 0.8671], ["Si", "16b", 0.1063, 0.4716, 0.7427], ["O", "16b", 0.0422, 0.0637, 0.7353], ["O", "16b", 0.0524, 0.1936, 0.476], ["O", "16b", 0.0613, 0.4193, 0.9046], ["O", "16b", 0.0671, 0.4613, 0.5121], ["O", "16b", 0.1015, 0.057, 0.3095]], "relaxed_in": "r²SCAN", "starting_structure": "a calculated one from the Materials Project"}, "ground_state": {"method": "r²SCAN", "program": "dft", "energy_above_hull_meV_per_atom": 23, "magnetic_order": "none"}, "notes_on_the_results": {"notes": ["Its lines under 50 cm⁻¹ aren't counted among the strongest, in the shares or in the efficiencies. They lie close to the laser's own line, and their areas go nearly as the inverse square of an unsure frequency. As calculated, and in percent of the strongest line above 50 cm⁻¹, those areas are 9 at 37, 12 at 41 and 31 at 44 cm⁻¹.", "The line at 536 cm⁻¹ is 92% as strong as the strongest, so a small error could make them change places.", "In the vibration at 455 cm⁻¹, with the largest move of an atom taken as 0.1 Å, the first-order changes of length include +0.01 to +0.03 Å for Si–O (1.61 to 1.65 Å long, and changing most at 1.63), 0.00 to +0.05 Å for Al–O (1.74 to 1.77 Å long, and changing most at 1.74) and −0.10 to +0.01 Å for K–O (2.78 to 3.30 Å long, and changing most at 2.83).", "For the three strongest lines above 50 cm⁻¹, the sites with at least 15% of the kinetic energy are: O2 (36%) and Al (28%) in the A1 line at 455 cm⁻¹; O5 (32%), O3 (29%) and O4 (24%) in the A1 line at 536 cm⁻¹; O5 (39%) and O3 (21%) in the A1 line at 187 cm⁻¹. An element's sites are numbered in the structure's order.", "Polar modes are given at their transverse frequencies, with only the Raman area that is scattered within about 15 cm⁻¹ of those. Their longitudinal and oblique waves scatter at other frequencies, up to 1141 cm⁻¹, and are left out of the lines, the total and the shares.", "A separate calculation of its harmonic spectrum, by frozen waves, found no imaginary mode at its own wavevectors."]}, "run_times": {"this_property": ["r²SCAN DFPT Γ-point phonons, permittivity and Born charges with their ground state (34 atoms, 24 k-points, further k-points of its own for the field's response): 94 s on 16 vCPUs (AMD EPYC).", "r²SCAN DFPT Raman tensors and χ⁽²⁾ with their ground state (34 atoms, 3×3×3 k-mesh, further k-points of its own for the field's response): 58 s on 16 vCPUs (AMD EPYC).", "Together these used 41 vCPU-minutes."]}}